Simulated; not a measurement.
{"series": "Core levels after a step on bare GaN(10-10): HfL₄ dissociates at its bond to L", "what_changes": "the ligand L", "about": "These values are gathered from the members' own records, and the series may have further members that aren't given here. A pair of members is compared in the methods that have both. The methods disagree on it if two put it in opposite orders, each by more than any stated margin, and it's otherwise too close to tell if one is within that margin. Signs are counted likewise. A percentage is null where the mean size is within the margin. Agreement between methods doesn't show that they're right.", "quantities": [{"quantity": "Hf 4f7/2 binding energy from the clean face's vacuum level, in eV", "methods_and_checks": ["Plane-wave PAW DFT in VASP 6.6.1, as the difference of total energies with and without a core hole, corrected on a surface for the hole's periodic images. Each functional takes the same structure, which r²SCAN+rVV10 in our DFT code relaxed, mostly from a learned potential's proposal. Each element's binding energies are tied to one measured line, so the functionals' agreement on their size shows little, and it's their changes between members that test them. The runs have a frozen core, and on our test molecules r²SCAN's 2p shifts of Al, Si, P and S were on average 6 to 7% larger than all-electron PySCF's, by up to 0.6 eV, and some metals' were off by as large a share or more. A small shift whose initial- and final-state parts nearly cancel can be off by a larger one. A member with unlike atoms of an element gives the sort that its note names. Unless the quantity names an element, that atom can be of another element from one member to the next, as the one that binds comes first. Outside metals each face has its own zero, its vacuum level, so a change of binding energy between faces includes that of their potentials, and spectra wouldn't show it as it stands. Members can differ in their site and coverage, and their own records have the known errors."], "members": [{"member": "Cl", "note": "4f7/2 of Hf in Cl3Hf, bonded to 3 Cl, and to 2 N and Ga of the surface; its own record has a doubt; its sort is unchecked against measurements. Its energy was slow to settle, probably as electrons drifted into a level that the hole pulls down, so every functional's value may include some or all of that transfer.", "r²SCAN": 22.09, "HSE06": 22.06, "PBEsol": 21.73}, {"member": "NMe₂", "note": "4f7/2 of Hf in C6H18HfN3, bonded to 3 N, and to 2 N of the surface; its own record has a doubt; its sort is unchecked against measurements", "r²SCAN": 21.29, "HSE06": 21.27, "PBEsol": 20.97}], "agreement": {"margin": 0.1, "all methods": {"on_each_member's_sign": {"agree": 2, "disagree": 0}, "on_each_pair's_order": {"agree": 1, "disagree": 0}}, "HSE06 against r²SCAN": {"on_each_member's_sign": {"agree": 2, "disagree": 0}, "on_each_pair's_order": {"agree": 1, "disagree": 0}, "mean_difference": -0.025, "mean_absolute_difference_as_percent_of_the_mean_size": 0.1, "mean_absolute_difference_in_changes_between_members_as_percent_of_their_mean_size": 1.3}, "PBEsol against r²SCAN": {"on_each_member's_sign": {"agree": 2, "disagree": 0}, "on_each_pair's_order": {"agree": 1, "disagree": 0}, "mean_difference": -0.34, "mean_absolute_difference_as_percent_of_the_mean_size": 1.6, "mean_absolute_difference_in_changes_between_members_as_percent_of_their_mean_size": 5.0}}}, {"quantity": "shift from the substrate's own line, of a surface atom that the species has changed, in eV", "methods_and_checks": ["Plane-wave PAW DFT in VASP 6.6.1, as the difference of total energies with and without a core hole, corrected on a surface for the hole's periodic images. Each functional takes the same structure, which r²SCAN+rVV10 in our DFT code relaxed, mostly from a learned potential's proposal. Each element's binding energies are tied to one measured line, so the functionals' agreement on their size shows little, and it's their changes between members that test them. The runs have a frozen core, and on our test molecules r²SCAN's 2p shifts of Al, Si, P and S were on average 6 to 7% larger than all-electron PySCF's, by up to 0.6 eV, and some metals' were off by as large a share or more. A small shift whose initial- and final-state parts nearly cancel can be off by a larger one. A member with unlike atoms of an element gives the sort that its note names. Unless the quantity names an element, that atom can be of another element from one member to the next, as the one that binds comes first. Outside metals each face has its own zero, its vacuum level, so a change of binding energy between faces includes that of their potentials, and spectra wouldn't show it as it stands. Members can differ in their site and coverage, and their own records have the known errors."], "members": [{"member": "Cl", "note": "2p3/2 of surface Ga bonded to 3 N, and to Cl of the species; its sort is unchecked against measurements", "r²SCAN": 0.39, "HSE06": 0.42, "PBEsol": 0.36}, {"member": "NMe₂", "note": "2p3/2 of surface Ga bonded to 3 N, and to N of the species; the mean of 2 at 0.09 and 2 at 0.52 in r²SCAN; its own record has a doubt; its sort is unchecked against measurements", "r²SCAN": 0.3, "HSE06": 0.35, "PBEsol": 0.26}], "agreement": {"margin": 0.1, "all methods": {"on_each_member's_sign": {"agree": 2, "disagree": 0}, "on_each_pair's_order": {"agree": 0, "disagree": 0, "too_close_to_tell": 1}}, "HSE06 against r²SCAN": {"on_each_member's_sign": {"agree": 2, "disagree": 0}, "on_each_pair's_order": {"agree": 0, "disagree": 0, "too_close_to_tell": 1}, "mean_difference": 0.04, "mean_absolute_difference_as_percent_of_the_mean_size": 11.6, "mean_absolute_difference_in_changes_between_members_as_percent_of_their_mean_size": null}, "PBEsol against r²SCAN": {"on_each_member's_sign": {"agree": 2, "disagree": 0}, "on_each_pair's_order": {"agree": 0, "disagree": 0, "too_close_to_tell": 1}, "mean_difference": -0.035, "mean_absolute_difference_as_percent_of_the_mean_size": 10.1, "mean_absolute_difference_in_changes_between_members_as_percent_of_their_mean_size": null}}}]}